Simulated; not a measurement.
{"formula": "Sc(O2)(PO4)", "space_group": "P2_1/c", "property": "band gap and magnetic moments under pressure", "method": {"name": "r²SCAN, from cells of slightly less and more volume with the shape and atoms relaxed, at 0 K", "program": "dft", "known_error": "In our tests of r²SCAN on nine mostly stiff crystals without moments, the gap's dE/d ln V was on average 1.0 eV from the measured one and its dE/dP 7 meV per GPa, though a soft crystal's error per GPa can be many times that, and those tests say nothing of a magnet's slopes."}, "notes": ["The remaining notes are on the crystal's structure and ground state.", "Where the moments lie on non-metals, the gap in r²SCAN can be far narrower than a hybrid functional's.", "r²SCAN can choose the wrong magnetic order, or give one to a crystal that really has none."], "structure": {"cell": {"a": 5.71, "b": 9.619, "c": 11.258, "beta": 118.69}, "sites": [["Sc", "4e", 0.1961, 0.1819, 0.1765], ["P", "4e", 0.1604, 0.6773, 0.6739], ["O", "4e", 0.0111, 0.7043, 0.5209], ["O", "4e", 0.0049, 0.2348, 0.7631], ["O", "4e", 0.2008, 0.5205, 0.7005], ["O", "4e", 0.2118, 0.0298, 0.6247], ["O", "4e", 0.2742, 0.498, 0.0394], ["O", "4e", 0.4317, 0.7509, 0.7374]], "relaxed_in": "r²SCAN", "starting_structure": "a calculated one from the Alexandria database"}, "values": {"gap_slope_with_pressure_meV_per_GPa": null, "gap_slope_with_log_volume_eV": null, "least_direct_gap_slope_with_log_volume_eV": null, "log_moment_slope_with_log_volume": null, "hydrostatic_bulk_modulus_GPa": null}, "ground_state": {"method": "r²SCAN", "program": "dft", "energy_above_hull_meV_per_atom": 119, "band_gap_eV": 2.92, "magnetic_order": "antiferromagnetic"}, "notes_on_the_results": {"notes": ["Under pressure the structure rearranges, with atoms moving by up to 0.25 Å, so the numbers that follow may be far off, and don't count as results. With 2% less and more volume (steps of 0.02 in ln V), and the shape and atoms relaxed, in the same magnetic order, the pressure changes by +0.61 and −1.52 GPa, which is a bulk modulus of 53.1 GPa. Each 1% of volume changes a by 0.21%, b by 0.57% and c by 0.31%, and the angles too. The r²SCAN gap changes by −4 meV when squeezed and by +23 meV when stretched. Those make no single slope. The squeezed side alone gives a dE/d ln V of 0.20 eV and the stretched side 1.15, and neither counts as a result. The least direct gap changes by +4 meV when squeezed and by +23 meV when stretched. Those make no single slope. The squeezed side alone gives a dE/d ln V of −0.19 eV and the stretched side 1.13, and neither counts as a result. The integral of the spin density's size, which is 0.25 μB per atom, changes by −0.49% when squeezed and by +0.19% when stretched, so d ln m/d ln V is 0.17."]}, "run_times": {"this_property": ["r²SCAN relaxation in a fixed cell, 9 runs (32 atoms, 72 k-points, spin-polarised): from 28 s (1 step) to 6.7 min (6 steps) on 16 vCPUs, summing to 31 min.", "r²SCAN single point with band energies, 3 runs (32 atoms, 72 k-points, spin-polarised): from 71 s (bands at 72 k-points) to 2.3 min (bands at 73 k-points) on 16 vCPUs, summing to 5.2 min.", "Together these used 9.7 vCPU-hours."]}}